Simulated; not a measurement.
{"material": "amorphous SiO₂/largely crystalline HfO₂ with an oxide layer of 50% Mg and 50% Th", "family": "dipole layers between amorphous silica and largely crystalline hafnia", "design": {"dopant": "Th", "codopant": "Mg", "share": 50}, "added_cations_1e14_per_cm2": {"Mg": 3.63, "Th": 3.63}, "method": "Learned potentials made this structure. NEP89 quenched the two films, and PET-MAD relaxed them, and then, with every mass set to 25 u, melted the middle of the stack at 5000 K, held it at 3200 K for 4.5 ps, cooled it to 1400 K in 9 ps and then to 100 K, and relaxed it. r²SCAN at 500 eV (PAW, Γ point, dipole correction) then relaxed it for up to 12 steps, towards 0.12 eV/Å. Atoms tagged 0 stayed where the potentials put them, and those tagged 2 moved as one body. The undoped stacks' and crystalline oxides' values were calculated beforehand in the DFT code, with the same PAW files. A threshold shift is the vacuum step of a blank, which is the same stack with a layer of HfO₂, less this stack's.", "check_against_measurements": "This method missed its check: for six elements, differences between mean shifts were 0.32 V off, where 0.25 was allowed and predicting no change gives 0.44. That supports a large change's direction, and not its size. The other quantities are unchecked. No measured shift was compared for Th.", "limits": "There is no silicon channel, gate metal or fixed charge, and the layer was put at the interface by hand. The potentials have no explicit long-range electrostatics. PET-MAD's energies favour large dipoles more than r²SCAN's do, so it probably exaggerates differences between layers. The slab's free faces can set its gap. The melt's height is fixed by an assumed volume for each oxide, which the added thickness mostly repeats.", "note": "This is one small glass. Its step scatters from glass to glass by 0.6 to 1.2 V, depending on the layer, so only the mean of many is a prediction. A state's shares are as the DFT code divides it among the atoms, and another division would give other shares.", "zero_of_the_shifts": "The blank only adds HfO₂ to HfO₂, which should shift nothing, yet its vacuum step lies 0.26 ± 0.05 V from that of the stack with no layer, for an unknown cause. So the zero of these shifts is unsure by about that much, and those from the blank were mostly more negative than the measured ones.", "threshold_shift_of_all_cells_V": {"mean": -0.279, "standard_error": 0.066, "cells": 128, "mean_from_the_stack_with_no_layer": -0.014}, "r2SCAN": {"vacuum_step_hafnia_less_silica_eV": -0.851, "slab_gap_eV": 4.214, "highest_filled_state_shares": {"O": 0.95, "Si": 0.0, "Hf": 0.05, "Th": 0.0, "Mg": 0.0}, "lowest_empty_state_shares": {"O": 0.36, "Si": 0.03, "Hf": 0.05, "Th": 0.55, "Mg": 0.01}, "threshold_shift_V": -0.439, "largest_force_left_eV_per_angstrom": 0.073, "dopants": {"Mg": {"effective_coordination_number": 4.52, "oxygen_bond_angstrom": 2.039, "share_of_its_oxygens_on_Si": 0.78, "share_of_its_oxygens_on_Hf": 0.39}, "Th": {"effective_coordination_number": 4.69, "oxygen_bond_angstrom": 2.288, "share_of_its_oxygens_on_Si": 0.53, "share_of_its_oxygens_on_Hf": 0.58}}, "Si_O_Si_bridges": 36, "oxygens_on_one_Si": 24, "O_O_bonds": 0}, "structure_from_the_learned_potentials": {"cell_angstrom": [10.5, 10.5, 29.0], "elements": "O O O Si O Si Si Si Si O O O Si O O Si O O Si O Si O O Si O Si O Si O Si O O O O O Si O O Si O Si O O O O O O Si O O O O O O O Si O Si Si Si Si O Si O O O O O Si O O O O Hf O Hf Hf O O O O O O O O O Hf Hf O O O Hf O Hf O O O O Hf O Hf O O O Hf O Hf Hf O O O O Hf Hf Hf O Hf Hf O Hf O O O Hf Hf Hf O O O Hf O Hf O O O O O O O O Hf O O O Th O O O O O Mg O O Mg Th Th O O O Mg O Mg Th O", "tags": "10100111100101111100001100001000111111010101001000010001111010110101010022122122122221112121112222212211211121221221111211112212122111212111122211111111111111111111", "positions_angstrom": [[3.242, 3.002, 14.976], [8.64, 5.703, 7.634], [3.79, 8.086, 10.379], [5.654, 4.928, 6.824], [6.681, 10.021, 8.934], [5.392, 0.441, 8.835], [7.552, 3.282, 13.004], [4.113, 6.517, 10.822], [1.701, 4.886, 9.412], [6.353, 4.644, 8.271], [8.553, 8.902, 7.516], [7.932, 1.864, 13.825], [1.719, 0.686, 8.615], [6.252, 3.568, 17.539], [8.074, 9.222, 12.273], [0.74, 9.885, 13.714], [8.054, 1.466, 16.255], [1.996, 9.737, 9.279], [2.967, 1.622, 6.046], [2.766, 3.223, 5.735], [8.082, 9.222, 9.013], [2.188, 3.916, 8.104], [7.539, 7.774, 9.669], [5.008, 1.738, 11.78], [8.873, 7.211, 5.487], [7.969, 4.474, 8.481], [9.904, 9.843, 5.475], [2.728, 4.519, 6.689], [7.048, 6.659, 12.074], [0.227, 0.651, 6.016], [0.451, 7.987, 6.856], [4.494, 1.259, 5.553], [5.508, 6.144, 10.066], [9.254, 9.68, 10.006], [8.068, 5.126, 10.023], [3.243, 8.765, 9.007], [1.44, 1.622, 9.89], [5.658, 7.725, 14.721], [8.563, 2.838, 6.093], [1.105, 8.353, 13.988], [8.208, 5.837, 6.063], [5.047, 1.122, 10.269], [2.876, 1.287, 7.64], [5.584, 1.889, 15.182], [8.455, 3.114, 7.707], [5.592, 3.574, 5.959], [7.006, 4.332, 14.123], [9.53, 8.482, 6.302], [0.432, 0.506, 7.632], [6.58, 5.996, 6.016], [1.726, 0.815, 5.354], [0.77, 4.27, 10.604], [4.114, 5.325, 6.95], [0.811, 6.047, 8.643], [7.326, 1.817, 5.678], [9.512, 8.932, 11.484], [8.902, 3.729, 12.254], [7.008, 1.166, 15.024], [4.561, 7.102, 15.859], [1.43, 6.865, 7.391], [2.995, 4.758, 18.805], [1.761, 5.754, 6.24], [7.046, 6.457, 10.462], [3.539, 2.34, 12.166], [8.563, 4.352, 5.407], [2.988, 5.518, 10.204], [5.712, 1.647, 7.791], [4.354, 9.77, 8.387], [5.797, 2.002, 6.22], [0.092, 10.008, 12.173], [2.737, 7.598, 8.021], [9.898, 2.016, 5.712], [8.243, 2.978, 21.833], [9.716, 9.977, 23.217], [2.966, 7.597, 15.893], [9.718, 2.977, 23.217], [1.879, 8.227, 22.114], [6.844, 8.342, 19.966], [0.512, 4.725, 23.585], [2.992, 6.477, 21.83], [8.976, 2.91, 18.439], [5.713, 6.479, 21.636], [8.571, 1.228, 23.646], [3.32, 4.727, 23.644], [8.241, 6.48, 21.834], [4.579, 1.548, 18.994], [5.777, 3.156, 19.469], [3.702, 1.178, 14.487], [0.511, 8.228, 23.588], [7.442, 6.651, 17.602], [5.712, 9.978, 21.636], [5.674, 10.065, 19.498], [2.833, 6.359, 18.829], [0.622, 6.508, 19.389], [0.466, 2.976, 21.629], [5.76, 1.227, 23.593], [2.994, 2.978, 21.829], [8.572, 8.23, 23.646], [4.466, 2.976, 23.22], [6.672, 10.19, 17.798], [7.129, 1.229, 22.121], [3.319, 1.228, 23.643], [0.787, 2.629, 14.033], [1.737, 1.266, 19.968], [7.131, 4.728, 22.12], [9.246, 9.779, 17.825], [2.898, 8.172, 17.948], [0.15, 9.632, 19.425], [0.463, 9.976, 21.631], [7.088, 4.777, 19.989], [0.464, 6.478, 21.631], [8.572, 4.73, 23.645], [0.817, 7.174, 15.52], [7.127, 8.229, 22.123], [1.881, 4.726, 22.114], [9.716, 0.924, 19.716], [1.471, 3.562, 15.806], [2.811, 0.924, 18.17], [1.244, 2.321, 17.654], [4.463, 9.977, 23.221], [1.649, 8.257, 19.99], [9.517, 5.448, 18.801], [1.55, 4.478, 19.697], [7.881, 6.617, 19.518], [1.88, 1.228, 22.114], [9.717, 6.478, 23.217], [3.347, 0.515, 16.269], [5.761, 4.727, 23.59], [9.896, 3.541, 15.954], [4.464, 6.476, 23.22], [5.715, 2.977, 21.636], [8.243, 0.995, 18.27], [10.225, 10.458, 14.809], [4.804, 5.552, 15.487], [3.319, 8.227, 23.642], [3.849, 9.637, 18.956], [0.511, 1.228, 23.585], [6.948, 1.277, 19.913], [0.89, 7.352, 17.556], [9.575, 7.872, 19.706], [0.278, 2.653, 19.425], [2.991, 9.978, 21.83], [8.24, 9.978, 21.833], [5.759, 8.227, 23.595], [6.102, 8.808, 12.802], [2.101, 0.32, 13.491], [6.246, 2.777, 12.048], [3.035, 4.132, 17.33], [5.076, 0.442, 12.838], [4.906, 7.746, 17.308], [9.676, 1.793, 14.94], [1.308, 5.364, 15.154], [1.543, 9.842, 17.955], [4.762, 3.706, 16.13], [7.837, 8.599, 16.429], [1.228, 2.24, 11.941], [6.903, 10.06, 14.772], [9.881, 7.383, 11.453], [9.289, 7.176, 15.629], [5.703, 5.721, 13.639], [4.221, 4.315, 19.696], [9.669, 5.395, 11.385], [8.253, 4.506, 16.881], [4.392, 6.611, 12.402]]}, "structure_after_r2SCAN": {"cell_angstrom": [10.5, 10.5, 29.0], "elements": "O O O Si O Si Si Si Si O O O Si O O Si O O Si O Si O O Si O Si O Si O Si O O O O O Si O O Si O Si O O O O O O Si O O O O O O O Si O Si Si Si Si O Si O O O O O Si O O O O Hf O Hf Hf O O O O O O O O O Hf Hf O O O Hf O Hf O O O O Hf O Hf O O O Hf O Hf Hf O O O O Hf Hf Hf O Hf Hf O Hf O O O Hf Hf Hf O O O Hf O Hf O O O O O O O O Hf O O O Th O O O O O Mg O O Mg Th Th O O O Mg O Mg Th O", "tags": "10100111100101111100001100001000111111010101001000010001111010110101010022122122122221112121112222212211211121221221111211112212122111212111122211111111111111111111", "positions_angstrom": [[3.222, 2.787, 14.822], [8.64, 5.703, 7.634], [3.874, 8.105, 10.335], [5.654, 4.928, 6.824], [6.681, 10.021, 8.934], [5.376, 0.408, 8.769], [7.667, 3.129, 12.833], [4.156, 6.525, 10.769], [1.724, 4.902, 9.395], [6.353, 4.644, 8.271], [8.553, 8.902, 7.516], [8.008, 1.685, 13.608], [1.719, 0.686, 8.615], [6.204, 3.307, 17.27], [8.061, 9.133, 12.169], [0.823, 9.767, 13.552], [8.058, 1.313, 16.031], [2.061, 9.765, 9.303], [2.967, 1.622, 6.046], [2.766, 3.223, 5.735], [8.082, 9.222, 9.013], [2.188, 3.916, 8.104], [7.537, 7.768, 9.662], [5.041, 1.701, 11.662], [8.873, 7.211, 5.487], [7.969, 4.474, 8.481], [9.904, 9.843, 5.475], [2.728, 4.519, 6.689], [7.115, 6.531, 12.049], [0.227, 0.651, 6.016], [0.451, 7.987, 6.856], [4.494, 1.259, 5.553], [5.554, 6.147, 10.032], [9.276, 9.667, 9.963], [8.097, 5.097, 10.01], [3.276, 8.77, 8.972], [1.394, 1.664, 9.822], [5.796, 7.547, 14.632], [8.563, 2.838, 6.093], [1.297, 8.251, 13.741], [8.208, 5.837, 6.063], [4.955, 1.095, 10.161], [2.876, 1.287, 7.64], [5.632, 1.792, 14.917], [8.455, 3.114, 7.707], [5.592, 3.574, 5.959], [7.165, 4.168, 13.985], [9.53, 8.482, 6.302], [0.432, 0.506, 7.632], [6.58, 5.996, 6.016], [1.726, 0.815, 5.354], [0.82, 4.297, 10.595], [4.114, 5.325, 6.95], [0.811, 6.047, 8.643], [7.326, 1.817, 5.678], [9.508, 8.866, 11.416], [9.019, 3.589, 12.1], [7.03, 1.027, 14.788], [4.657, 6.873, 15.691], [1.43, 6.865, 7.391], [2.993, 4.539, 18.579], [1.761, 5.754, 6.24], [7.096, 6.423, 10.436], [3.621, 2.343, 12.099], [8.563, 4.352, 5.407], [3.027, 5.545, 10.15], [5.712, 1.647, 7.791], [4.377, 9.727, 8.268], [5.797, 2.002, 6.22], [0.096, 9.919, 12.072], [2.737, 7.598, 8.021], [9.898, 2.016, 5.712], [8.228, 2.692, 21.523], [9.702, 9.691, 22.907], [3.068, 7.358, 15.637], [9.704, 2.691, 22.907], [1.865, 7.941, 21.804], [6.846, 8.06, 19.665], [0.498, 4.439, 23.275], [2.978, 6.191, 21.52], [8.968, 2.649, 18.176], [5.699, 6.193, 21.326], [8.557, 0.942, 23.336], [3.306, 4.441, 23.334], [8.226, 6.194, 21.524], [4.583, 1.272, 18.676], [5.759, 2.868, 19.183], [3.753, 1.013, 14.285], [0.497, 7.942, 23.278], [7.532, 6.431, 17.262], [5.698, 9.691, 21.326], [5.686, 9.758, 19.177], [2.849, 6.128, 18.68], [0.606, 6.248, 19.092], [0.452, 2.69, 21.319], [5.746, 0.94, 23.283], [2.98, 2.691, 21.519], [8.558, 7.943, 23.336], [4.452, 2.69, 22.91], [6.723, 9.904, 17.501], [7.115, 0.942, 21.811], [3.305, 0.942, 23.333], [0.767, 2.422, 13.94], [1.709, 0.951, 19.659], [7.117, 4.442, 21.81], [9.3, 9.577, 17.529], [2.916, 7.894, 17.718], [0.172, 9.4, 19.128], [0.449, 9.69, 21.32], [7.078, 4.51, 19.668], [0.45, 6.192, 21.321], [8.558, 4.444, 23.335], [0.932, 6.983, 15.19], [7.113, 7.942, 21.813], [1.867, 4.439, 21.804], [9.709, 0.676, 19.461], [1.477, 3.453, 15.601], [2.817, 0.642, 17.874], [1.295, 2.092, 17.383], [4.449, 9.69, 22.91], [1.636, 8.008, 19.683], [9.518, 5.17, 18.534], [1.546, 4.209, 19.422], [7.886, 6.357, 19.204], [1.866, 0.941, 21.804], [9.702, 6.192, 22.907], [3.457, 0.22, 16.012], [5.747, 4.44, 23.28], [9.938, 3.4, 15.788], [4.45, 6.19, 22.91], [5.701, 2.69, 21.326], [8.25, 0.741, 18.032], [10.301, 10.244, 14.692], [4.915, 5.339, 15.263], [3.304, 7.941, 23.332], [3.837, 9.383, 18.703], [0.497, 0.942, 23.275], [6.932, 0.985, 19.627], [0.952, 7.01, 17.238], [9.577, 7.626, 19.383], [0.276, 2.399, 19.129], [2.977, 9.691, 21.52], [8.226, 9.692, 21.523], [5.745, 7.941, 23.285], [6.07, 8.691, 12.662], [2.136, 0.245, 13.291], [6.342, 2.685, 11.875], [3.007, 4.038, 17.059], [5.11, 0.355, 12.646], [4.916, 7.422, 17.189], [9.726, 1.576, 14.838], [1.346, 5.181, 14.71], [1.553, 9.559, 17.633], [4.733, 3.515, 15.911], [7.962, 8.398, 16.101], [1.263, 2.256, 11.874], [6.889, 9.931, 14.553], [9.88, 7.32, 11.36], [9.414, 7.059, 15.225], [5.86, 5.587, 13.482], [4.204, 4.01, 19.434], [9.716, 5.347, 11.349], [8.184, 4.237, 16.617], [4.457, 6.596, 12.345]]}, "run_times": ["melt and quench of 2 cells with the learned potential PET-MAD, 64 runs (164 atoms): 2,047 to 6,307 s each on 4 vCPUs (AMD EPYC, Intel Xeon).", "r²SCAN relaxation, 128 runs (164 atoms): 174 to 1,179 s each on 16 vCPUs (AMD EPYC, Intel Xeon).", "HSE06 single point, 4 runs (164 atoms): 700 to 747 s each on 16 vCPUs (AMD EPYC)."]}